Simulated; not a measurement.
{"formula": "BaPtAg2In4", "space_group": "R-3m", "property": "relaxed structure and formation energy", "method": {"name": "r²SCAN", "program": "dft", "known_error": "On alloys and other crystals with few anions or none in our tests, it missed measured formation enthalpies by 0.05 eV per atom and volumes by 1.5% on average. Its competing phases and elements may have used any of our builds. Put on one zero, their energies agreed within 0.13 meV per atom in nine of ten, but about one magnetic run in fifty ended in another state."}, "notes": ["The values with spin–orbit coupling rest on a further run, with no atom moved. All the others leave it out.", "The hull is built from a list of measured and predicted phases of these elements, in the same method. Most of those were relaxed by a learned potential and then loosely by DFT, which in a few left the potential's cell as it was.", "In our tests the cohesive energies of 22 transition metals missed by 0.4 eV per atom on average, and a compound carries its elements' errors in proportion.", "The states at the Fermi level are averaged over about 0.1 eV.", "A label such as In1 counts that element's sites, in the structure's order.", "The formation energy is relative to bcc Ba, fcc Pt, fcc Ag and tetragonal In.", "Our list of phases has no other structure of this formula, so none was compared."], "structure": {"cell": {"a": 4.679, "c": 31.221}, "sites": [["Ba", "3a", 0, 0, 0], ["Pt", "3b", 0, 0, 0.5], ["Ag", "6c", 0, 0, 0.2383], ["In", "6c", 0, 0, 0.136], ["In", "6c", 0, 0, 0.4082]], "relaxed_in": "r²SCAN", "before_relaxation": {"source": "a calculated one from the Alexandria database", "space_group": "R-3m", "cell": {"a": 4.746, "c": 30.982}, "sites": [["Ba", "3a", 0, 0, 0], ["Pt", "3b", 0, 0, 0.5], ["Ag", "6c", 0, 0, 0.2417], ["In", "6c", 0, 0, 0.1359], ["In", "6c", 0, 0, 0.4074]]}}, "values": {"formation_energy_eV_per_atom": -0.366, "energy_above_hull_meV_per_atom": 118, "cohesive_energy_eV_per_atom": 3.25, "band_gap_eV": 0.0, "states_at_fermi_level_per_eV_per_atom": 0.38, "unenhanced_sommerfeld_coefficient_mJ_per_K2_per_mol_of_atoms": 0.89, "density_g_per_cm3": 8.48, "volume_Å3_per_atom": 24.66, "magnetic_order": "none", "formation_energy_with_spin_orbit_eV_per_atom": -0.357, "band_gap_with_spin_orbit_eV": 0.0, "states_at_fermi_level_with_spin_orbit_per_eV_per_atom": 0.38, "dimensions_of_bonding": 3, "is_polar": false, "nearest_neighbours_Å": {"Ag–In": 2.77, "Pt–In": 2.87, "Ba–In": 3.57}, "neighbours": {"Ba": "6 In at 3.57 Å and 6 Ag at 4.01 Å", "Pt": "8 In at 2.87 Å [cube]", "Ag": "7 In (3 at 2.77, 3 at 2.99 and 1 at 3.19 Å), 3 Pt at 3.51 Å and 3 Ba at 4.01 Å", "In1": "3 Pt at 2.87 Å, 4 Ag (3 at 2.99 and 1 at 3.19 Å) and 6 In at 3.31 Å", "In2": "3 Ag at 2.77 Å, 1 Pt at 2.87 Å, 3 In at 3.31 Å and 3 Ba at 3.57 Å"}, "lowest_mixture_of_other_formulas": [{"formula": "BaPt2In5", "space_group": "Immm", "share_of_atoms": 0.5, "formation_energy_eV_per_atom": -0.673, "structure_is_from": "Alexandria"}, {"formula": "BaAgIn3", "space_group": "I4mm", "share_of_atoms": 0.312, "formation_energy_eV_per_atom": -0.47, "structure_is_from": "OQMD"}, {"formula": "Ag", "share_of_atoms": 0.188}], "energy_above_that_mixture_meV_per_atom": 118}, "notes_on_the_results": {"notes": ["DFT reaches this structure both by itself and after a learned potential has taken the relaxation's first steps. No distortion of lower symmetry was looked for, except any that an order of spins or orbitals brings, so the crystal may be unstable against one.", "No lower state came from starting with parallel spins."]}, "run_times": {"relaxation_and_ground_state": ["The learned potential PET-MAD, first guess at the structure, which DFT may not use (8 atoms): 14 s on 4 vCPUs (AMD EPYC).", "r²SCAN single point, 6 runs (8 atoms): from 9 s (200 k-points, light settings) to 21 s (578 k-points) on 4 vCPUs (Intel Xeon), summing to 81 s.", "r²SCAN relaxation (8 atoms, 242 k-points, 5 steps): 13 s on 16 vCPUs (Intel Xeon).", "r²SCAN relaxation (8 atoms, 100 k-points, 5 steps): 12 s on 4 vCPUs (Intel Xeon).", "r²SCAN single point with band energies (8 atoms, 338 k-points, bands at 150 k-points): 9 s on 16 vCPUs (AMD EPYC).", "r²SCAN single point with density of states (8 atoms, 100 k-points, 800-point k-mesh for the density of states): 18 s on 4 vCPUs (Intel Xeon).", "r²SCAN+SOC single point with density of states (8 atoms, 100 k-points, 800-point k-mesh for the density of states): 13 s on 16 vCPUs (AMD EPYC).", "Together these used 18 vCPU-minutes."]}}